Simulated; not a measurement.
{"formula": "ScOF", "space_group": "P2_1/c", "property": "relaxed structure and formation energy", "method": {"name": "r²SCAN", "program": "dft", "known_error": "On oxides and halides in our tests, it missed measured formation enthalpies by 0.07 eV per atom and volumes by 1% on average. Its competing phases and elements may have used any of our builds. Put on one zero, their energies agreed within 0.13 meV per atom in nine of ten, but about one magnetic run in fifty ended in another state."}, "notes": ["A learned potential took the relaxation's first steps, and DFT finished it. No distortion of lower symmetry was looked for, except any that an order of spins or orbitals brings, so the crystal may be unstable against one.", "The hull is built from a list of measured and predicted phases of these elements, in the same method. Most of those were relaxed by a learned potential and then loosely by DFT, which in a few left the potential's cell as it was.", "In our tests the cohesive energies of 22 transition metals missed by 0.4 eV per atom on average, and a compound carries its elements' errors in proportion.", "The formation energy is relative to hcp Sc (ferromagnetic in r²SCAN, unlike the real metal; the moments lower that metal by about 40 meV per Sc atom), O₂ molecules and F₂ molecules.", "The relaxed crystal is itself among the listed phases, one from the Materials Project.", "The gap in r²SCAN is typically 20 to 30% too narrow, by our tests."], "caution": "Some of these results are doubtful; see the notes after them.", "values": {"formation_energy_eV_per_atom": -4.077, "energy_above_hull_meV_per_atom": 0, "cohesive_energy_eV_per_atom": 6.66, "band_gap_eV": 5.04, "gap_is_direct": false, "least_direct_gap_eV": 5.18, "density_g_per_cm3": 3.87, "volume_Å3_per_atom": 11.43, "magnetic_order": "none", "dimensions_of_bonding": 3, "is_polar": false, "nearest_neighbours_Å": {"Sc–O": 2.07, "Sc–F": 2.13}, "neighbours": {"Sc": "4 O (1 at 2.07, 2 at 2.09 and 1 at 2.14 Å) and 3 F (1 at 2.13, 1 at 2.19 and 1 at 2.27 Å)", "O": "4 Sc (1 at 2.07, 2 at 2.09 and 1 at 2.14 Å)", "F": "3 Sc (1 at 2.13, 1 at 2.19 and 1 at 2.27 Å)"}, "shortest_distances_of_other_pairs_Å": {"Sc–Sc": 3.23}, "lowest_mixture_of_other_formulas": [{"formula": "Sc3O2F5", "space_group": "Pnma", "share_of_atoms": 0.667, "formation_energy_eV_per_atom": -4.145, "structure_is_by_analogy": true}, {"formula": "Sc2O3", "space_group": "Ia-3", "share_of_atoms": 0.333, "formation_energy_eV_per_atom": -3.857, "structure_is_from": "the Materials Project"}], "energy_above_that_mixture_meV_per_atom": -28}, "measured": ["Measured: volume 11.46 Å³/atom (diffraction)."], "structure": {"cell": {"a": 5.167, "b": 5.146, "c": 5.236, "beta": 99.79}, "sites": [["Sc", "4e", 0.1918, 0.0275, 0.2876], ["O", "4e", 0.0441, 0.7462, 0.5123], ["F", "4e", 0.4424, 0.1724, 0.6598]], "relaxed_in": "r²SCAN", "before_relaxation": {"source": "a calculated one from the Materials Project", "space_group": "P2_1/c", "cell": {"a": 5.184, "b": 5.156, "c": 5.25, "beta": 99.86}, "sites": [["Sc", "4e", 0.1922, 0.0275, 0.2878], ["O", "4e", 0.0441, 0.7463, 0.5122], ["F", "4e", 0.4431, 0.1747, 0.6578]]}}, "notes_on_the_results": {"notes": ["Through its 4 O and 3 F, Sc shares edges with 7 Sc, and corners with 4 Sc.", "Learned potentials relaxed some other structures of this formula and put them higher, and DFT didn't calculate them, so one may still be lower. Of those with another symmetry than this one, the nearest is in space group R-3m, and is estimated to lie about 65 meV per atom higher.", "No moments survive from a start with parallel spins.", "The band gap is indirect, from the zone-boundary point k = (0, 0.5, 0) to the zone-boundary point k = (0.5, 0, 0). The least direct gap lies at the zone-boundary point k = (0.5, 0, 0). Here k is in the reciprocal axes of the conventional cell."]}, "run_times": {"relaxation_and_ground_state": ["r²SCAN single point, 2 runs (12 atoms): 6 s (72 k-points, spin-polarised) and 12 s (280 k-points) on 4 vCPUs.", "r²SCAN relaxation (12 atoms, 72 k-points, 6 steps): 7 s on 4 vCPUs (AMD EPYC 9R45).", "r²SCAN single point with band energies (12 atoms, 72 k-points, bands at 138 k-points): 15 s on 4 vCPUs (Intel Xeon).", "r²SCAN single point with band energies (12 atoms, 72 k-points, bands at 44 k-points): 3 s on 16 vCPUs (AMD EPYC).", "Together these used 3.5 vCPU-minutes."]}}